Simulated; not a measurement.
{"formula": "La2Cu15Ag2", "space_group": "R-3m", "property": "optical response and colour of a metal", "method": {"name": "r²SCAN", "program": "dft", "known_error": "In our tests on 21 metals, its reflectance near 633 nm missed the measured one by 4 percentage points in the median, but by 19 to 28 in copper, TiN and AuAl₂, and in an earlier test by 38 in VN."}, "notes": ["The spectrum is that of independent particles, without local fields or spin–orbit coupling. The free electrons' damping isn't calculated, but taken as 0.1 eV. The transitions between bands are smeared by 0.1 eV, and their lifetimes, which would smooth peaks and dips, are left out.", "A reflectance is a flat surface's at normal incidence, and the colour is that of its mirror reflection in daylight. They and ε are means over polarisations. The film is free-standing and has that mean ε, and the sunlight is AM1.5G. The sphere is far smaller than the wavelength, and a value for a range is a mean over photon energy.", "r²SCAN puts the filled d bands of Cu too high, so any transitions from them begin too low, in a true metal by some tenths of an eV. r²SCAN misplaces the f levels of La, so the transitions from or to them are unreliable.", "The lowest plasmon is taken as the first energy at which ε₁ rises through zero with an ε₂ under 2, or under 5 if that zero is sharp. The strongest peak of energy loss can lie far higher. Over 8 eV ε₁ often grazes zero, so the plasmon can be many eV wide, and another zero could have counted. Its energy hasn't been tested against measurement."], "values": {"unscreened_plasma_energy_of_free_electrons_eV": 3.62, "least_unscreened_plasma_energy_over_polarisations_eV": 3.2, "polarisation_of_plasmon_and_onset": "along c", "lowest_plasmon_eV": 8.08, "interband_onset_eV": null, "reflectance_percent": {"450 nm": 53, "550 nm": 58, "633 nm": 66, "650 nm": 69}, "permittivity_at_633_nm": {"ε1": -9.3, "ε2": 11}, "interband_ε2": {"0.5 eV": 147, "0.75 eV": 87, "1 eV": 55, "1.25 eV": 33, "1.5 eV": 18, "2 eV": 11, "3 eV": 11, "5 eV": 5.3}, "plasmonic_quality_−ε1/ε2_at_633_nm": 0.84, "colour_CIELAB": {"L*": 81, "a*": 3, "b*": 5, "C*": 6}, "sunlight_absorbed_by_an_opaque_piece_percent": 29, "daylight_through_a_10_nm_film_percent": 33, "width_of_hyperbolic_range_eV": 0.0, "absorption_of_a_small_sphere_in_water_um2_per_um3": {"400 to 700 nm": 21, "700 to 1350 nm": 3.0}, "mean_interband_ε2_from_800_to_2500_nm": 61}, "structure": {"cell": {"a": 8.707, "c": 12.688}, "sites": [["La", "6c", 0, 0, 0.3477], ["Cu", "9d", 0.5, 0, 0.5], ["Cu", "18f", 0.2954, 0, 0], ["Cu", "18h", 0.1665, 0.8335, 0.4896], ["Ag", "6c", 0, 0, 0.1029]], "relaxed_in": "r²SCAN", "starting_structure": "a calculated one from the Alexandria database"}, "ground_state": {"method": "r²SCAN", "program": "dft", "energy_above_hull_meV_per_atom": 45, "magnetic_order": "none"}, "notes_on_the_results": {"notes": ["The free electrons' plasma energy is 3.62 eV (3.2 across c and 4.3 along c). The plasmon is given for light polarised along c, where the crystal conducts best. With the transitions between bands, the lowest plasmon lies at 8.08 eV, where that polarisation's ε₁ rises through zero and ε₂, with the free electrons' part, is 1.9.", "For light polarised along c, the ε₂ of the transitions between bands is already over 1 at 0.3 eV, the lowest energy that is looked at, so no onset is given. A clear window, in which it stays under 1 just above the plasmon, is looked for only where the plasmon lies under 5 eV.", "The absorption of a small sphere of it in water has no strong, clear peak between 0.5 and 5 eV, but rises to 98 μm² per μm³ by 5 eV. The sphere's plasmon needs ε₁ near −3.5 and a small ε₂."]}, "run_times": {"this_property": ["r²SCAN single point with independent-particle optics (19 atoms, 200 k-points, 283 bands, k·p interpolation between the k-points): 4.1 min on 4 vCPUs (Intel Xeon)."]}}